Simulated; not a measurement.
{"formula": "Na4HgP2", "space_group": "R-3m", "property": "relaxed structure and formation energy", "method": {"name": "r²SCAN+rVV10", "program": "our DFT code", "known_error": "On compounds with a large volume per atom in our tests, it missed measured formation enthalpies by 0.06 eV per atom and volumes by 1.7% on average. Its competing phases and elements may have used one too. Put on one zero, their energies agreed within 0.13 meV per atom in nine of ten, but about one magnetic run in fifty ended in another state."}, "notes": ["A learned potential took the relaxation's first steps, and DFT finished it. No distortion of lower symmetry was looked for, except any that an order of spins or orbitals brings, so the crystal may be unstable against one.", "The values with spin–orbit coupling rest on a further run, with no atom moved. All the others leave it out. In our tests on six compounds, our DFT code and VASP differed by 0.01 eV per atom on average in the coupling's effect on the formation energy.", "The hull is built from a list of measured and predicted phases of these elements, in the same method. Most of those were relaxed by a learned potential and then loosely by DFT, which in a few left the potential's cell as it was.", "A label such as Na1 counts that element's sites, in the structure's order.", "Our list of phases has no other structure of this formula, so none was compared.", "Without spin–orbit coupling, a narrow gap in r²SCAN+rVV10 of a compound of Sb, Te, Hg or Tl can be too wide as well as too narrow."], "values": {"formation_energy_eV_per_atom": -0.45, "energy_above_hull_meV_per_atom": 0, "cohesive_energy_eV_per_atom": 2.22, "band_gap_eV": 1.17, "gap_is_direct": false, "least_direct_gap_eV": 1.47, "density_g_per_cm3": 3.27, "volume_Å3_per_atom": 25.7, "magnetic_order": "none", "formation_energy_with_spin_orbit_eV_per_atom": -0.462, "band_gap_with_spin_orbit_eV": 1.11, "least_direct_gap_with_spin_orbit_eV": 1.45, "dimensions_of_bonding": 3, "is_polar": false, "nearest_neighbours_Å": {"Hg–P": 2.38, "Na–P": 2.87}, "neighbours": {"Na1": "4 P (1 at 2.87 and 3 at 2.98 Å) [NaP₄ tetrahedron]", "Na2": "3 P at 2.93 Å [NaP₃, with angles of 115°]", "Hg": "2 P at 2.38 Å (180° apart)", "P": "1 Hg at 2.38 Å and 7 Na (1 at 2.87, 3 at 2.93 and 3 at 2.98 Å) [PHgNa₇ cube]"}, "shortest_distances_of_other_pairs_Å": {"Na–Na": 3.22, "Na–Hg": 3.35}, "lowest_mixture_of_other_formulas": [{"formula": "Na5P4", "space_group": "C2/m", "share_of_atoms": 0.459, "formation_energy_eV_per_atom": -0.507, "structure_is_by_analogy": true}, {"formula": "Na3P", "space_group": "P6_3/mmc", "share_of_atoms": 0.327, "formation_energy_eV_per_atom": -0.464, "structure_is_from": "the Materials Project"}, {"formula": "NaHg2", "space_group": "P6/mmm", "share_of_atoms": 0.214, "formation_energy_eV_per_atom": -0.263, "structure_is_from": "the Materials Project"}], "energy_above_that_mixture_meV_per_atom": -10}, "measured": ["Measured at an unlisted temperature: a = 5.008 Å and c = 25.447 Å (Zeitschrift für Naturforschung B 44, 1228, 1989; COD 7222946). The relaxed volume is 2.4% smaller. In the measured cell, the relaxed fractional coordinates put every atom within 0.03 Å of its measured place.", "The measured highest infrared-active phonon that isn't an LO mode is 350 cm⁻¹, the highest infrared-active mode, by far-infrared spectroscopy, on a powder pressed in polyethylene (Eisenmann and Somer, Zeitschrift für Naturforschung B, 1989).", "Measured: volume 26.32 Å³/atom (diffraction)."], "structure": {"cell": {"a": 4.949, "c": 25.442}, "sites": [["Na", "6c", 0, 0, 0.2066], ["Na", "6c", 0, 0, 0.4019], ["Hg", "3a", 0, 0, 0], ["P", "6c", 0, 0, 0.0937]], "relaxed_in": "r²SCAN+rVV10", "before_relaxation": {"source": "a measured one from the Crystallography Open Database", "space_group": "R-3m", "cell": {"a": 5.008, "c": 25.447}, "sites": [["Na", "6c", 0, 0, 0.2075], ["Na", "6c", 0, 0, 0.4019], ["Hg", "3a", 0, 0, 0], ["P", "6c", 0, 0, 0.0933]]}}, "notes_on_the_results": {"notes": ["Through its 4 P, Na1 shares edges with 6 Na, and corners with 12 Na (Na–P–Na 103 to 176°). Through its 3 P, Na2 shares edges with 3 Na, and corners with 12 Na (Na–P–Na 103 to 176°). That count leaves out Hg.", "The formation energy is relative to bcc Na, solid Hg and black P (measured enthalpies usually start from red P or else from white P, which lies higher).", "The relaxed crystal is itself among the listed phases, one from the Materials Project, and the Materials Project or the COD lists a sample in its space group.", "No moments survive from a start with parallel spins.", "The band gap is indirect, from the zone-boundary point k = (0, 0, 1.5) to the zone-boundary point k = (0.5, 0, 0.5). The least direct gap lies at Γ. Here k is in the reciprocal axes of the conventional cell."]}, "run_times": {"relaxation_and_ground_state": ["Our DFT code, r²SCAN+rVV10 single point, 3 runs (7 atoms): from 6 s (32 k-points) to 8 s (256 k-points) on 4 vCPUs (AMD EPYC), summing to 21 s.", "Our DFT code, r²SCAN+rVV10 relaxation (7 atoms, 50 k-points, 5 steps): 9 s on 4 vCPUs (AMD EPYC).", "Our DFT code, r²SCAN+rVV10 single point with band energies, 4 runs (7 atoms, 50 k-points): from 6 s (bands at 30 k-points) to 8 s (bands at 56 k-points) on 4 vCPUs (AMD EPYC), summing to 28 s.", "Our DFT code, r²SCAN+rVV10+SOC single point with band energies (7 atoms, 32 k-points, bands at 9 k-points): 9 s on 4 vCPUs (AMD EPYC).", "Together these used 4.5 vCPU-minutes."]}}